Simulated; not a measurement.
{"formula": "AuAsOS", "space_group": "P2_1", "property": "point defect", "of": {"defect": "Ba on Au's site", "site_is_one_of": [["Au", "2a", 0.0544, 0, 0.1866], ["Au", "2a", 0.3406, 0.2102, -0.0003]]}, "method": {"name": "r²SCAN supercell at one k-point, searched from several starting structures in PBEsol, corrected for its size, and set against HSE06's band edges", "program": "VASP 6.6.1, with our DFT code for the band edges and the permittivity, and pydefect 0.10.1 for the correction"}, "notes": ["Charges from +1 to −1 were calculated, in a supercell of 64 atoms whose images lie 11.3 Å apart. There, at one mean-value k-point, away from Γ, VASP relaxed eleven defect structures with PBEsol, and then, with r²SCAN, the best at each charge that the defect held. A relaxation stops, often at its first step in the second functional, once it is predicted to gain under 4 meV more in the first or 8 meV in the second, and that gain is counted. One that runs out of steps may have up to 50 meV left. The size correction (after Kumagai and Oba) uses a static permittivity of 6.1 to 8.6 by axis.", "The band edges are HSE06's, by our DFT code, 2.9 eV apart. Aligned by the mean electrostatic potential, HSE06's valence-band top lies 0.32 eV below r²SCAN's, and its conduction-band bottom 0.25 eV above r²SCAN's, whose gap is 2.29 eV with the supercell's settings. These values leave out spin–orbit coupling, which narrows the ground state's gap by 0.14 eV. Unless it is said below, a deep level stays put while those edges move, so its depth changes by that edge's shift.", "Only the nearest neighbours are listed, so longer bonds may be left out.", "The remaining notes are on the crystal's structure and ground state.", "In our tests on compounds of Rh, Ir, Pd, Pt or Au with oxygen or a halogen, the gap in r²SCAN was typically 30 to 50% narrower than HSE06's, which may itself be too wide.", "With spin–orbit coupling a gap in r²SCAN is usually too narrow, so it needn't be nearer the real one than the gap without."], "caution": "Some of these results are doubtful; see the notes after them.", "values": {"stable_charges": null, "transition_levels": null, "formation_energy_with_fermi_level_at_valence_band_top_eV": null, "formation_energy_with_fermi_level_in_mid_gap_eV": null}, "structure": {"cell": {"a": 6.607, "b": 4.559, "c": 12.325, "beta": 98.16}, "sites": [["Au", "2a", 0.0544, 0, 0.1866], ["Au", "2a", 0.3406, 0.2102, -0.0003], ["As", "2a", 0.0335, 0.7502, 0.5926], ["As", "2a", 0.452, 0.3899, 0.7046], ["O", "2a", 0.0804, -0.077, 0.466], ["O", "2a", 0.2971, 0.6286, 0.6151], ["S", "2a", 0.2229, 0.2003, 0.8141], ["S", "2a", 0.3598, 0.2465, 0.1874]], "relaxed_in": "r²SCAN", "starting_structure": "a calculated one from the Open Quantum Materials Database"}, "ground_state": {"method": "r²SCAN", "program": "our DFT code", "energy_above_hull_meV_per_atom": 65, "magnetic_order": "none"}, "notes_on_the_results": {"notes": ["The defect's levels aren't settled, since at a charge of 0 and −1 the whole cell rearranged. Started from the same rearrangement, the perfect supercell gains nothing that matters in PBEsol, so the rearrangement is the defect's own, and reaches too far for this cell.", "The study goes on without counting those runs of the defect, so none of the numbers below is settled. That leaves no calculated state at a charge of −1, though one there may be stable. It may lie far lower, so any formation energy below may be far too high, and any charge beyond those that were calculated is a guess. As the Fermi level rises through the gap, the defect's charge goes from +1 to 0. (+1/0) lies 1.84 eV above the valence-band top and 1.03 eV below the conduction-band bottom: its electron traps itself on a single As (one with 1 O and 2 S neighbours). That comes from the closed shell's own orbital, counted from the band edge, which avoids the self-interaction that spreads such a carrier. This level moves with that edge, so HSE06's shift is no part of its depth.", "At a charge of +1, it has 3 S at 3.11 to 3.16 Å and 5 Au at 3.28 to 3.78 Å, where Au had 2 S at 2.30 Å and 1 Au at 3.32 Å, and lies 1.9 Å off the site. At a charge of 0 the defect has the trapped electron. 45% of its orbital is on one As, with 15% on one S nearby. The As's bond to O, of 1.76 Å, lengthens by 0.04 Å, and its 2 bonds to S, of 2.34 Å, change by between −0.01 and +0.57 Å. The As moves 0.49 Å relative to those neighbours.", "Formation energy, not settled: 3.09 eV with the Fermi level in mid-gap (1.65 eV at the valence-band top and 3.49 eV at the conduction-band bottom), under the conditions of growth that favour the defect most, with chemical potentials, counted from the elements at 0 K, of −6.76 eV for Ba and −0.08 eV for Au, in equilibrium with solid As₂O₃ from the Materials Project, solid AuS from our own calculations, solid Au₂AsS₂ from our own calculations and solid BaSO₄ from the Materials Project. These energies put the crystal 65 meV per atom above its competing phases of other formulas, so it is taken as level with them, which narrows the chemical potentials' range or fixes them.", "At a charge of 0 the defect can capture a hole from the valence-band top, which frees 1.84 eV. Its luminescence isn't settled, since its levels aren't, so these numbers are only for information. The atoms then move, by 7.4 amu^½ Å in mass-weighted distance, and give 0.83 eV to phonons, so the emission peaks at 1.01 eV. Of that relaxation, 0.07 eV is the correction for the cell's size, mostly for the ions' polarisation beyond it. The motion and its forces are only those within the cell. By the forces that set off that motion, the phonons' mean energy is 28 meV, and so the Huang–Rhys factor is 29. That makes the band 0.36 eV wide at half its height in the cold, and 0.51 eV at 300 K. The two states' parabolas cross 0.30 eV up, which is the classical barrier to capture without light. Any error in HSE06's gap passes into these energies.", "At a charge of 0 and −1 at least one starting structure didn't settle, or rearranged the whole cell, and is left out. It didn't settle on every site, so a lower one may have been missed.", "These further numbers aren't settled. States at a charge of 0 and −1 aren't counted, since the whole cell rearranged. If they are counted, then by r²SCAN's own states, at +1, 0 and −1, without the trapped one, (+1/0) lies 0.86 eV below the conduction-band bottom, and (0/−1) lies 0.50 eV below the conduction-band bottom.", "The remaining notes are on the crystal's structure and ground state.", "The crystal's relaxation moved far from the starting structure."], "on_the_method": {"known_error": "Twenty donors' levels were 0.15 eV from measured ones on average, but the seven deeper than 0.1 eV were 0.4 off and the worst 1.4; formation energies were 0.5 eV off for Schottky and Frenkel pairs, nearly all in halides, and a like calculation of neutral oxygen vacancies was 0.8 eV off."}}, "run_times": {"this_property": ["Our DFT code, r²SCAN single point (16 atoms, 32 k-points): 29 s on 4 vCPUs (Intel Xeon).", "Our DFT code, HSE06 single point with band energies (16 atoms, 32 k-points, bands at 6 k-points): 2.5 min on 16 vCPUs (AMD EPYC).", "Our DFT code, r²SCAN single point with band energies (16 atoms, 70 k-points, bands at 4 k-points): 69 s on 4 vCPUs (Intel Xeon).", "Our DFT code, r²SCAN DFPT Γ-point phonons, permittivity and Born charges with their ground state (16 atoms, 40 k-points, further k-points of its own for the field's response): 53 s on 16 vCPUs (AMD EPYC).", "pydefect, finite-size charge corrections, 17 runs: 2 to 5 s each on 4 vCPUs, summing to 42 s.", "Its runs, timed or not, include those on the perfect crystal, and any on an element, but not those behind its hull of competing phases."]}}